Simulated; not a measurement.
{"formula": "Ca6FeN5", "space_group": "P6_3/mcm", "property": "surface energy and band edges", "of": {"face": "(1 0 -1 2)", "termination": "Ca, with N at 0.21 Å, Ca at 0.32 Å, N at 0.69 Å, Ca at 0.81 Å and Fe at 1.34 Å beneath it as cut"}, "method": {"name": "r²SCAN on a slab, with HSE06 for the band edges that are marked so", "program": "dft", "known_error": "Magnets with a gap are untested, and on ten faces of other crystals ionisation energies were on average 0.8 eV too low in r²SCAN and 0.4 eV off in HSE06, and up to 1.7 and 1.1 too low."}, "notes": ["The slab was started in the crystal's magnetic order, and no other was tried at the face.", "The moments are sizes, for each element's outermost atoms, however deep those lie. Each is within a sphere whose radius is about 0.4 of its atom's shortest bond, so a change in that bond at the face changes the value by that alone.", "The cut breaks 15.8 Ca–N (2.41 to 2.80 Å) bonds per nm², for the two new faces together.", "The slab's atoms weren't shaken in DFT, so any distortion that orders the orbitals at the face may have been missed. In our tests with a U on six faces whose ions have a choice of orbitals, shaking lowered two surface energies, by 12 and 23%.", "The slab is bare and stoichiometric. A learned potential (PET-OMat) chose its cut and starting positions, from which r²SCAN relaxed it, with its middle held. A reconstruction may have been missed.", "The remaining notes are on the crystal's structure and ground state.", "r²SCAN can choose the wrong magnetic order, or give one to a crystal that really has none."], "caution": "The crystal's structure or ground state is in some doubt; see the notes after the results.", "structure": {"cell": {"a": 6.211, "c": 12.182}, "sites": [["Ca", "12k", 0.3994, 0, 0.1207], ["Fe", "2a", 0, 0, 0.25], ["N", "4d", "1/3", "2/3", 0], ["N", "6g", 0.7122, 0, 0.25]], "relaxed_in": "r²SCAN", "starting_structure": "a calculated one from the Materials Project", "slab": {"atoms": 192, "thickness_A": 32.2, "surface_cell": {"a": 6.22, "b": 16.24, "gamma": 90.0}}}, "values": {"surface_energy_J_per_m2": 0.84, "ionisation_energy_eV": 1.93, "electron_affinity_eV": 1.52, "ionisation_energy_hse06_eV": 2.42, "electron_affinity_hse06_eV": 0.96, "gap_at_face_eV": 0.41, "tensile_surface_stress_averaged_over_directions_N_per_m": 0.8, "outer_atoms_move_out_from_slab_middle_A": {"Ca": -0.06}, "moment_within_spheres_of_topmost_atoms_μB": {"Fe": 2.13}, "their_moment_within_spheres_in_the_crystal_μB": {"Fe": 2.16}}, "ground_state": {"method": "r²SCAN", "program": "dft", "energy_above_hull_meV_per_atom": 0, "magnetic_order": "antiferromagnetic"}, "notes_on_the_results": {"notes": ["Another cut of this face gives 0.85 J/m².", "The remaining notes are on the crystal's structure and ground state.", "A distortion to a lower symmetry shifts atoms by up to 0.10 Å, which is averaged out in the structure that is given.", "Without a U, the gap in r²SCAN of a compound with moments on an open d shell can be several times too narrow."]}, "run_times": {"this_property": ["The learned potential PET-OMat, first guess at the structure, which DFT may not use (96 atoms): 12 s on 4 vCPUs (Intel Xeon).", "The learned potential PET-OMat, screening and relaxations of candidate slabs, 5 runs: from 10 s (at most 96 atoms) to 12 min (at most 200 atoms, 2 faces) on 16 vCPUs (AMD EPYC), summing to 28 min.", "r²SCAN relaxation in a fixed cell, 3 runs (96 atoms, spin-polarised, cell with vacuum): from 4.2 min (8 k-points, 10 steps) to 21 min (4 k-points, 16 steps) on 16 vCPUs, summing to 35 min.", "r²SCAN relaxation in a fixed cell, 7 runs (spin-polarised, cell with vacuum): from 6.1 min (192 atoms, 8 k-points, 5 steps) to 33 min (288 atoms, 9 k-points, 9 steps) on 32 vCPUs, summing to 2.1 h.", "r²SCAN single point, 12 runs (spin-polarised): from 50 s (96 atoms, 3 k-points, cell with vacuum) to 19 min (288 atoms, 4 k-points, cell with vacuum) on 16 vCPUs, summing to 74 min.", "r²SCAN single point, 2 runs (spin-polarised): 10 min (96 atoms, 192 k-points) and 15 min (192 atoms, 16 k-points, cell with vacuum) on 32 vCPUs (AMD EPYC).", "r²SCAN single point with band energies, 4 runs (spin-polarised): from 30 s (48 atoms, 8 k-points, bands at 1 k-point) to 29 min (192 atoms, 10 k-points, bands at 14 k-points, cell with vacuum) on 16 vCPUs, summing to 60 min.", "r²SCAN single point with band energies (288 atoms, 4 k-points, bands at 14 k-points, spin-polarised, cell with vacuum): 42 min on 32 vCPUs (Intel Xeon).", "HSE06 single point with band energies (48 atoms, 8 k-points, bands at 3 k-points, spin-polarised): 4.3 min on 32 vCPUs (AMD EPYC).", "HSE06 single point, 2 runs (96 atoms, 3 k-points, spin-polarised, cell with vacuum): 13 to 14 min each on 16 vCPUs (Intel Xeon).", "r²SCAN single point, out of memory (288 atoms, 16 k-points, spin-polarised, cell with vacuum): 37 s on 16 vCPUs (Intel Xeon).", "Together these used 166 vCPU-hours.", "These runs were for 5 cuts of its faces together."]}}